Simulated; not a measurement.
{"formula": "CaPd2GeSi", "space_group": "P4/nmm", "property": "band gap", "method": {"name": "HSE06, without phonons or spin–orbit coupling", "program": "dft", "known_error": "In our tests HSE06 closed several narrow gaps, of up to 0.3 eV, and an optical one of 0.75 eV. A zero can also be false where the real crystal has a lower symmetry."}, "structure": {"origin_choice": 2, "cell": {"a": 4.214, "c": 10.194}, "sites": [["Ca", "2c", 0.25, 0.25, 0.2499], ["Pd", "2a", 0.75, 0.25, 0], ["Pd", "2c", 0.25, 0.25, 0.6434], ["Ge", "2b", 0.75, 0.25, 0.5], ["Si", "2c", 0.25, 0.25, 0.8777]], "relaxed_in": "r²SCAN", "starting_structure": "a calculated one from the Open Quantum Materials Database"}, "values": {"band_gap_eV": 0.0}, "ground_state": {"method": "r²SCAN", "program": "dft", "energy_above_hull_meV_per_atom": 35, "band_gap_eV": 0.0, "magnetic_order": "none"}, "notes_on_the_results": {"notes": ["The remaining notes are on the crystal's structure and ground state.", "The crystal lies 35 meV per atom above another structure of this formula, one built by analogy with a form of CePd₂GeSi, in space group I4mm."]}, "run_times": {"this_property": ["HSE06 single point with band energies (10 atoms, 147 k-points, bands at 11 k-points): 38 s on 16 vCPUs (AMD EPYC)."]}}